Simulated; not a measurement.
{"formula": "La3RuAl3Ge2", "space_group": "P-62m", "property": "electric field gradients and quadrupole couplings", "method": {"name": "r²SCAN", "program": "dft", "known_error": "In our tests on 74 crystals, 83 quadrupole couplings of various elements lay typically 10% from the measured ones, and within 25% four times in five, though small ones can be far off."}, "notes": ["The gradients are for atoms at rest. Vzz is the tensor's principal value of largest size. A coupling is the size of eQVzz/h, for the isotope's tabulated quadrupole moment Q (Stone, IAEA, INDC(NDS)-0833, 2021)."], "caution": "Some of these results are doubtful; see the notes after them.", "structure": {"cell": {"a": 7.273, "c": 4.434}, "sites": [["La", "3f", 0.4071, 0, 0], ["Ru", "1a", 0, 0, 0], ["Al", "3g", 0.7832, 0, 0.5], ["Ge", "2d", "1/3", "2/3", 0.5]], "relaxed_in": "r²SCAN", "starting_structure": "a calculated one from the Alexandria database"}, "values": {"sites": {"La": {"Vzz_1e21_V_per_m2": 4.55, "asymmetry": 0.72, "isotope": "139La", "quadrupole_coupling_size_MHz": 22.6, "highest_NQR_line_MHz": 4.59}, "Ru": {"Vzz_1e21_V_per_m2": -4.29, "asymmetry": 0.0, "isotope": "101Ru", "quadrupole_coupling_size_MHz": 47.7, "highest_NQR_line_MHz": 14.3}, "Al": {"Vzz_1e21_V_per_m2": -3.2, "asymmetry": 0.18, "Vzz_axis": "along c", "isotope": "27Al", "quadrupole_coupling_size_MHz": 11.3, "highest_NQR_line_MHz": 3.38}, "Ge": {"Vzz_1e21_V_per_m2": -11.8, "asymmetry": 0.0, "isotope": "73Ge", "quadrupole_coupling_size_MHz": 55.9, "highest_NQR_line_MHz": 9.31}}}, "ground_state": {"method": "r²SCAN", "program": "dft", "energy_above_hull_meV_per_atom": 72, "magnetic_order": "none"}, "notes_on_the_results": {"notes": ["By Löwdin's projections, Al's p orbital along the axis of Vzz holds 0.84 electrons, and the two across it 0.63 each on average. These counts move charge from anions to cations, so they compare only between sites with like neighbours, and to about 0.03 electron. In our tests such counts followed large changes of a gradient, but not always those of about 10%.", "At La, Ru and Ge, a coarser mesh of k-points may change the gradient by up to a quarter, or by 0.04 × 10²¹ V/m² where it is small."]}, "run_times": {"this_property": ["r²SCAN single point with electric field gradients (9 atoms, 2,736 k-points): 23 s on 16 vCPUs (AMD EPYC).", "r²SCAN single point with electric field gradients (9 atoms, 1,134 k-points): 32 s on 4 vCPUs (AMD EPYC).", "r²SCAN single point (9 atoms, 539 k-points): 24 s on 4 vCPUs (AMD EPYC).", "Together these used 9.9 vCPU-minutes."]}}